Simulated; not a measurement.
{"formula": "MnTi2O5", "space_group": "Cmcm", "property": "lattice thermal conductivity", "of": {"temperature_K": 600}, "method": {"name": "the phonons' Boltzmann equation with three-phonon, four-phonon and isotope scattering but none by spins, and wave-like tunnelling between branches, on forces from r²SCAN+U", "program": "The DFT code, phono3py 4.13 and FourPhonon 1.3, with our own scripts for the force constants", "known_error": "In our tests near 300 K, some in PBEsol, crystals that were too anharmonic for this method or had imaginary modes came out at 0.3 to 4 times the measured value."}, "notes": ["The crystal is taken as perfectly ordered, and any mixing of its elements on one kind of site, as in a solid solution, would usually lower the conductivity, and greatly if their masses differ widely.", "An element's sites are numbered in the order in which the structure lists them.", "Wavevectors q are in the reciprocal axes of the conventional cell.", "The remaining notes are on the crystal's structure and ground state.", "In our tests on oxides of divalent Mn or Ni, the gap in r²SCAN with a U was mostly too narrow, by up to 1.8 eV.", "r²SCAN+U can choose the wrong magnetic order, or give one to a crystal that really has none."], "caution": "Some of these results are doubtful; see the notes after them.", "structure": {"cell": {"a": 3.725, "b": 9.916, "c": 10.263}, "sites": [["Mn", "4c", 0, 0.1916, 0.25], ["Ti", "8f", 0, 0.1319, 0.5664], ["O", "4c", 0, 0.7959, 0.25], ["O", "8f", 0, 0.0456, 0.1094], ["O", "8f", 0, 0.3139, 0.0575]], "relaxed_in": "r²SCAN+U (U = 1.7 eV on Mn and 1.4 eV on Ti)", "starting_structure": "a calculated one from the Open Quantum Materials Database"}, "values": {"conductivity_W_per_m_K": null}, "ground_state": {"method": "r²SCAN+U", "program": "dft", "energy_above_hull_meV_per_atom": 16, "magnetic_order": "antiferromagnetic"}, "notes_on_the_results": {"notes": ["The conductivity isn't settled, since at 600 K the calculated widths of its phonons are on average 8.3% of their frequencies, and we trust this perturbation theory only up to 8%. The fitted force constants give no imaginary phonon.", "The solution itself came to 3.61 W/(m K), as a mean over directions. That and the figures below may be far off, and count as no values. In our tests, crystals that were too anharmonic mostly came out at 0.4 to 0.9 times their measured conductivities, but CuI at 4 times. The force constants were fitted to the forces in 46 randomly displaced supercells, with Born charges found by perturbation theory with PBEsol+U, on the crystal as relaxed in that, with a U of 3.9 eV on Mn.", "By direction, the solution came to 4.14 W/(m K) along a, 3.24 along b and 3.44 along c.", "The forces are those of the antiferromagnetic state that was calculated, at 0 K. Its spins then have less symmetry than the crystal, so the fit averages the force constants over their domains, and misses the harmonic forces by 0.2%. Heat that the spins carry is left out, and so is their scattering of phonons. That scattering would lower the lattice's part, above all where the spins are disordered. In our test at 300 K, MnF₂, MnO and MnTe, and NiO and Fe₂O₃ with a U, came out at 0.7 to 1.4 times their measured conductivities, but Cr₂O₃ at 3.4 times.", "The heat capacity is 3.23 MJ/(m³ K). In displacements as large as classical thermal motion's, the cubic forces are 20% of the harmonic ones. The strongest bonds set that figure, which says little of a loosely held atom. Over all the modes, most of which carry little heat, the phonons' widths are on average 8.3% of their frequencies. Four-phonon collisions make 15% of the scattering of those that carry the heat.", "Half of the heat is carried by phonons below 80 cm⁻¹, and nine tenths below 349, in a spectrum that reaches 828. Half is carried by free paths of over 15 nm, in modes that hold 0.56% of the heat capacity. Half is carried by phonons that are faster than 3.7 km/s, and half by those that live longer than 3.3 ps. These medians follow whichever modes still carry the heat, so more scattering can raise them.", "By frequency, in steps of 100 cm⁻¹ from zero, the shares of the heat are 64, 15, 8, 6, 2 and 1%, with 4% above 600. By branch, counted from the lowest at each wavevector, the first 6 carry 29, 18, 19, 5, 4 and 1%, and the other 42 together 24%.", "These are the 8 modes with the largest shares of the heat on this mesh of 550 wavevectors, each with its number of equivalent wavevectors, its frequency, speed and lifetime, and their joint share: branch 1 at q = (1/11, 0, 0), ×2, 27 cm⁻¹, 3.5 km/s, 43 ps, 3.5%; branch 1 at q = (0, 1/5, 0), ×2, 21 cm⁻¹, 3.1 km/s, 58 ps, 3.0%; branch 1 at q = (0, 1/5, 1/5), ×4, 34 cm⁻¹, 3.7 km/s, 20 ps, 2.6%; branch 3 at q = (0, 1/5, 0), ×2, 55 cm⁻¹, 8.1 km/s, 7.5 ps, 2.5%; branch 2 at q = (0, 1/5, 1/5), ×4, 41 cm⁻¹, 4.1 km/s, 16 ps, 2.5%; branch 3 at q = (1/11, 1/5, 0), ×4, 84 cm⁻¹, 7.5 km/s, 4.2 ps, 2.4%; branch 3 at q = (1/11, 0, 1/5), ×4, 82 cm⁻¹, 7.3 km/s, 4.3 ps, 2.4%; branch 3 at q = (1/11, 0, 0), ×2, 68 cm⁻¹, 7.8 km/s, 5.7 ps, 2.3%. The modes nearest Γ also stand for the longer waves that the mesh misses, so their shares, and those of the lowest frequencies, depend on the mesh.", "It would be 14% higher without four-phonon scattering, the same with one isotope of each element, and the same by relaxation times, which treat every collision as resisting the flow. Tunnelling between modes gives 28% of it, or 1.0 W/(m K), which is left out of the shares of the heat above. Our own correction for the longest sound waves, which phono3py's mesh samples poorly, gives 11% of the conductivity. In grains of 100 nm, whose walls scatter every phonon, it is 3.06 W/(m K), or 85% as much. That includes 1.0 W/(m K) of tunnelling, which was calculated again with the walls' scattering added to the modes' widths. Of the heat in those grains, tunnelling aside, half is carried below 90 cm⁻¹ and nine tenths below 388, and the lowest three branches carry 58%. With tunnelling, the conductivity within such a grain is 3.57 W/(m K) along a, 2.71 along b and 2.91 along c. Tunnelling isn't calculated again for the mean values without four-phonon scattering and with one isotope of each element, but is held at 1.0 W/(m K).", "By the fitted force constants, the lowest optical mode at Γ is 107 cm⁻¹, moving the atoms mostly along a, with 63% of its kinetic energy on Ti and 37% on O (25% on O2 and 12% on O3); and the lowest mode of the waves that double the cell, at q = (0, 0, 1/2), is 64 cm⁻¹, moving the atoms mostly along a, with 43% of its kinetic energy on Ti, 33% on O (16% on O2 and 12% on O3) and 24% on Mn. A mode can be low because its atoms are heavy, so these shares needn't show which atom is held most loosely.", "At 600 K its phonons are strongly damped. Heat then also shifts their frequencies, which is left out, and can change the value by a third or more.", "A separate calculation of its harmonic spectrum, by frozen waves, found no imaginary mode at its own wavevectors."]}, "run_times": {"this_property": ["Drawing of randomly displaced supercells: 3 s on 4 vCPUs (AMD EPYC).", "r²SCAN+U single point, 50 runs (spin-polarised): from 34 s (96 atoms, 6 k-points) to 3.1 min (160 atoms, 9 k-points) on 16 vCPUs (AMD EPYC), summing to 74 min.", "PBEsol+U single point (32 atoms, 36 k-points, spin-polarised): 19 s on 4 vCPUs (AMD EPYC).", "PBEsol+U single point (32 atoms, 96 k-points, spin-polarised): 20 s on 16 vCPUs (AMD EPYC).", "PBEsol+U relaxation (32 atoms, 36 k-points, spin-polarised, 6 steps): 18 s on 16 vCPUs (AMD EPYC).", "PBEsol+U single point with band energies, 3 runs (32 atoms, 96 k-points, spin-polarised): from 20 s (bands at 9 k-points) to 34 s (bands at 76 k-points) on 16 vCPUs (AMD EPYC), summing to 79 s.", "PBEsol+U DFPT permittivity and Born charges with their ground state (32 atoms, 40 k-points, further k-points of its own for the field's response, spin-polarised): 77 s on 16 vCPUs (AMD EPYC).", "phono3py and FourPhonon, phonon Boltzmann transport with three-phonon scattering and randomly sampled four-phonon processes, after a fit of force constants to given forces (16 atoms, 550 three-phonon q-points): 3.4 min on 16 vCPUs (AMD EPYC).", "Together these used 21 vCPU-hours."]}}